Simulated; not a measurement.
{"formula": "SrAs", "space_group": "P-6m2", "property": "spin–orbit splittings at the band edges", "method": {"name": "r²SCAN with spin–orbit coupling", "program": "dft", "known_error": "In our tests on 11 semiconductors with no atom heavier than tellurium, r²SCAN's split-off energies were typically 5% under the measured ones (in Carrier and Wei, arXiv:cond-mat/0403409), while its gaps are usually too narrow, and its spin splittings have had only one test against measurement (Sakano et al., arXiv:1205.3005)."}, "notes": ["The bands, and so the gap, were made self-consistent with spin–orbit coupling, with no atom moved."], "caution": "The crystal's structure or ground state is in some doubt; see the notes after the results.", "values": {"r²SCAN_gap_without_the_coupling_eV": 0.21, "r²SCAN_gap_with_the_coupling_eV": 0.13, "valence_top_at": "Γ", "conduction_bottom_at": "A", "valence_spin_splitting_meV": 0, "valence_spin_splitting_coefficient_α_eV_Å": "under 0.05", "conduction_spin_splitting_meV": 0, "conduction_spin_splitting_coefficient_α_eV_Å": "under 0.05"}, "structure": {"cell": {"a": 4.836, "c": 6.056}, "sites": [["Sr", "1a", 0, 0, 0], ["Sr", "1d", "1/3", "2/3", 0.5], ["As", "2i", "2/3", "1/3", 0.2167]], "relaxed_in": "r²SCAN+rVV10", "starting_structure": "a calculated one from the Alexandria database"}, "ground_state": {"method": "r²SCAN+rVV10", "program": "dft", "energy_above_hull_meV_per_atom": 31, "magnetic_order": "none"}, "notes_on_the_results": {"notes": ["Without the coupling, neither edge is a threefold level that lies clear of the other bands, so no split-off energy is given.", "Spins at the valence edge: the band's two branches lie within 1 meV of each other. Near Γ they have no splitting that is linear in k, or one with a coefficient under 0.05 eV Å.", "Spins at the conduction edge: the band's two branches lie within 1 meV of each other. Near A they have no splitting that is linear in k, or one with a coefficient under 0.05 eV Å.", "The remaining notes are on the crystal's structure and ground state.", "The crystal lies 31 meV per atom above another structure of this formula, one from the Materials Project in space group P-62m.", "In r²SCAN+rVV10, a gap as narrow as this crystal's is often half the real one, or less."]}, "run_times": {"this_property": ["r²SCAN single point, 2 runs (4 atoms): 5 s (100 k-points) and 7 s (384 k-points) on 4 vCPUs (AMD EPYC).", "r²SCAN single point with band energies, 3 runs (4 atoms, 245 k-points): from 6 s (bands at 12 k-points) to 11 s (bands at 104 k-points) on 4 vCPUs (AMD EPYC), summing to 23 s.", "r²SCAN+SOC single point with band energies (4 atoms, 180 k-points, with a search for the band edges over many further k-points): 10 s on 16 vCPUs (AMD EPYC).", "Together these used 5.0 vCPU-minutes."]}}